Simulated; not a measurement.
{"formula": "YAu6In2", "space_group": "C2/m", "property": "relaxed structure and formation energy", "method": {"name": "r²SCAN", "program": "dft", "known_error": "On alloys and other crystals with few anions or none in our tests, it missed measured formation enthalpies by 0.05 eV per atom and volumes by 1.5% on average. Its competing phases and elements may have used any of our builds. Put on one zero, their energies agreed within 0.13 meV per atom in nine of ten, but about one magnetic run in fifty ended in another state."}, "notes": ["A learned potential took the relaxation's first steps, and DFT finished it. No distortion of lower symmetry was looked for, except any that an order of spins or orbitals brings, so the crystal may be unstable against one.", "The values with spin–orbit coupling rest on a further run, with no atom moved. All the others leave it out.", "The hull is built from a list of measured and predicted phases of these elements, in the same method. Most of those were relaxed by a learned potential and then loosely by DFT, which in a few left the potential's cell as it was.", "In our tests the cohesive energies of 22 transition metals missed by 0.4 eV per atom on average, and a compound carries its elements' errors in proportion.", "The states at the Fermi level are averaged over about 0.1 eV.", "A label such as Au1 counts that element's sites, in the structure's order.", "The formation energy is relative to hcp Y (ferromagnetic in r²SCAN, unlike the real metal; the moments lower that metal by about 40 meV per Y atom), fcc Au and tetragonal In.", "Our list of phases has no other structure of this formula, so none was compared."], "structure": {"cell": {"a": 5.215, "b": 15.314, "c": 5.109, "beta": 119.95}, "sites": [["Y", "2a", 0, 0, 0], ["Au", "4i", 0.3405, 0, 0.6718], ["Au", "8j", 0.1638, 0.3307, 0.8294], ["In", "4h", 0, 0.1603, 0.5]], "relaxed_in": "r²SCAN", "before_relaxation": {"source": "a calculated one from the Alexandria database", "space_group": "C2/m", "cell": {"a": 5.294, "b": 15.278, "c": 5.161, "beta": 119.46}, "sites": [["Y", "2a", 0, 0, 0], ["Au", "4i", 0.3426, 0, 0.6729], ["Au", "8j", 0.1634, 0.3307, 0.8303], ["In", "4h", 0, 0.1611, 0.5]]}}, "values": {"formation_energy_eV_per_atom": -0.399, "energy_above_hull_meV_per_atom": 70, "cohesive_energy_eV_per_atom": 3.67, "band_gap_eV": 0.0, "states_at_fermi_level_per_eV_per_atom": 0.33, "unenhanced_sommerfeld_coefficient_mJ_per_K2_per_mol_of_atoms": 0.77, "density_g_per_cm3": 14.09, "volume_Å3_per_atom": 19.64, "magnetic_order": "none", "formation_energy_with_spin_orbit_eV_per_atom": -0.4, "band_gap_with_spin_orbit_eV": 0.0, "states_at_fermi_level_with_spin_orbit_per_eV_per_atom": 0.33, "dimensions_of_bonding": 3, "is_polar": false, "nearest_neighbours_Å": {"Au–Au": 2.9, "Au–In": 2.9, "Y–Au": 2.97}, "neighbours": {"Y": "10 Au at 2.97 to 3.01 Å", "Au1": "2 In at 2.90 Å, 5 Au at 2.91 to 3.08 Å and 3 Y (1 at 2.97, 1 at 2.98 and 1 at 2.99 Å)", "Au2": "5 Au at 2.90 to 3.04 Å, 4 In at 2.97 to 3.00 Å and 1 Y at 3.01 Å", "In": "10 Au at 2.90 to 3.00 Å"}, "shortest_distances_of_other_pairs_Å": {"Y–In": 3.54, "In–In": 3.79}, "lowest_mixture_of_other_formulas": [{"formula": "YAu4", "space_group": "I4/m", "share_of_atoms": 0.556, "formation_energy_eV_per_atom": -0.62, "structure_is_by_analogy": true}, {"formula": "AuIn", "space_group": "Cmcm", "share_of_atoms": 0.444, "formation_energy_eV_per_atom": -0.28, "structure_is_from": "our own calculations"}], "energy_above_that_mixture_meV_per_atom": 70}, "notes_on_the_results": {"notes": ["No lower state came from starting with parallel spins."]}, "run_times": {"relaxation_and_ground_state": ["The learned potential PET-MAD, first guess at the structure, which DFT may not use (9 atoms): 13 s on 4 vCPUs (AMD EPYC).", "r²SCAN single point, 2 runs (9 atoms): 21 s (48 k-points, spin-polarised) and 25 s (192 k-points, light settings) on 4 vCPUs (Intel Xeon).", "r²SCAN single point, 3 runs (9 atoms): from 7 s (480 k-points) to 13 s (192 k-points, spin-polarised, light settings) on 16 vCPUs, summing to 31 s.", "r²SCAN relaxation (9 atoms, 240 k-points, 6 steps): 27 s on 16 vCPUs (Intel Xeon).", "r²SCAN single point with band energies (9 atoms, 280 k-points, bands at 398 k-points): 18 s on 16 vCPUs (Intel Xeon).", "r²SCAN single point with density of states (9 atoms, 96 k-points, 768-point k-mesh for the density of states): 15 s on 16 vCPUs (AMD EPYC).", "r²SCAN+SOC single point with density of states (9 atoms, 96 k-points, 768-point k-mesh for the density of states): 39 s on 16 vCPUs (Intel Xeon).", "Together these used 39 vCPU-minutes."]}}